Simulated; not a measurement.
{"formula": "CsCdMoF6", "space_group": "Imma", "property": "altermagnetism and spin splitting", "method": {"name": "r²SCAN+U (U = 2.7 eV on Mo)", "program": "dft", "known_error": "Its classing of a given order agreed with a second analysis for all 137 antiferromagnets in our tests, and r²SCAN overstated the largest splitting by 40% in the one metal that we set against photoemission (Yang et al., arXiv:2405.12575)."}, "notes": ["These values belong to the calculated collinear order, which may well not be the real one, and another order would have others.", "The remaining notes are on the crystal's structure and ground state.", "The gap in r²SCAN+U may be too narrow, but a U on Mo or W can also open a gap in a crystal that is really a metal.", "r²SCAN+U can choose the wrong magnetic order, or give one to a crystal that really has none."], "caution": "Some of these results are doubtful; see the notes after them.", "values": {"is_altermagnet": true, "largest_spin_moment_within_a_sphere_μB": 1.73, "wave_type": "d", "mean_splitting_in_the_top_1_eV_of_filled_states_eV": 0.013, "mean_splitting_in_the_bottom_1_eV_of_empty_states_eV": 0.025, "largest_splitting_in_those_filled_states_eV": 0.062, "is_clearly_below_other_sorts_of_order": false, "best_other_order_less_best_altermagnet_meV_per_magnetic_atom": -0.1}, "structure": {"cell": {"a": 7.802, "b": 7.828, "c": 11.139}, "sites": [["Cs", "4e", 0, 0.25, 0.6156], ["Cd", "4c", 0.25, 0.25, 0.25], ["Mo", "4a", 0, 0, 0], ["F", "4e", 0, 0.25, 0.3366], ["F", "4e", 0, 0.25, 0.9381], ["F", "16j", 0.1918, 0.0355, 0.1234]], "relaxed_in": "r²SCAN+U (U = 2.7 eV on Mo)", "starting_structure": "a calculated one from the Alexandria database"}, "ground_state": {"method": "r²SCAN+U", "program": "dft", "energy_above_hull_meV_per_atom": 18, "magnetic_order": "antiferromagnetic"}, "notes_on_the_results": {"notes": ["In the calculated order, spins are opposed in all of the Mo–Mo pairs at 3.91 Å. The real crystal's pattern can be another.", "It is an altermagnet, of d-wave type. No translation or inversion takes one spin's atoms to the other's, but a twofold rotation does. So the two spins' bands are split, with a sign that changes across two surfaces through Γ. Of the orders that were searched, the best that isn't an altermagnet lies within 0.5 meV per Mo of it, which is too close to rank. That compares the best order of each sort on the structure and k-points of the search's rougher runs, and so leaves out what each gains by relaxing. An order that alternates from cell to cell is no altermagnet. For each of the 4 distinct ways to double the cell, the one that is most like this order was also run, with no atom moved from this order's own relaxed structure. The lowest of those, which alternates across the (001) planes, lies within 0.5 meV per Mo of it, which is too close to rank. The energy that is given for the best other order counts the lowest of the doubled cells too.", "The splittings leave out spin–orbit coupling, and are between each band and the same band of the other spin at its k-point. A mean splitting is over a mesh of 251 k-points that is skewed to keep off the planes where symmetry allows no splitting. The largest splitting found in the top 1 eV of the filled states is 0.062 eV, between −0.27 and −0.21 eV from the valence top, at the zone-boundary point k = (0, 0.5, 0.5). Bands are paired in order of energy, which understates a splitting where they cross. Here k is in the reciprocal axes of the conventional cell."]}, "run_times": {"this_property": ["r²SCAN+U single point with band energies (18 atoms, 5×5×5 k-mesh, bands at 125 k-points, spin-polarised): 71 s on 16 vCPUs (Intel Xeon).", "r²SCAN+U single point, 5 runs (spin-polarised): from 12 s to 52 s (both of those: 36 atoms, 32 k-points) on 16 vCPUs, summing to 3.1 min.", "Together these used 69 vCPU-minutes."]}}